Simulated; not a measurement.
{"material": "ZrO2 with Co on 3.12% of the cation sites and compensating vacancies on 1.56% of the O sites, stress-free", "series": ["ZrO2 with 1 X on cation sites and 1 anion vacancy, in a cell of 32 formula units, stress-free: the element X changes", "Fluorite oxides with 1 Co on cation sites and 1 anion vacancy, in a cell of 32 formula units, stress-free: the host changes", "ZrO2 with n Co on cation sites and n anion vacancies, in a cell of 32 formula units, stress-free: the number n changes"], "method": "Plane-wave PAW DFT in our DFT code, with static nuclei, in a neutral periodic cell of 32 formula units, Zr31CoO63. Structures were searched with the learned potential PET-MAD, which also proposed the steps, and relaxed on r²SCAN+rVV10's forces at the k-point (¼, ¼, ¼). Values in r²SCAN, PBEsol and LDA are each relaxed again in that functional, on its own lattice, and HSE06's are single points on the r²SCAN+rVV10 structures. Energies, gaps and charges are taken on four k-points that include Γ, after a search for lower electronic states, which also tries spin in the main method, and in the others if the gap is narrow. A gap is between the last filled and the first empty level there, a defect's included. The smooth cutoff is centred at 570 eV, or 510 eV in HSE06. The cell's edges are free and its angles held, but for the monoclinic phase's own. The polar phase's long axis is a, its polar and spacer layers alternate along b, and its polar axis is c. Space groups are those of the pure oxides. Each phase was tested for a plateau by relaxing its atoms further, towards 0.001 eV/Å, and then its cell if they moved, and any fall of over 0.5 meV per formula unit was kept. The cations are in one fixed quasi-random arrangement. The moments of Co start high and parallel, and there is no Hubbard U. Coordinations are Hoppe's effective ones, with their weighted bond lengths. PET-MAD tried each compensating vacancy or guest anion on each site in turn, separately in each stress-free phase. The search for the tetragonal phase leans against forms in which Hf and Zr lose their eighth bond, and of two searches for a sevenfold phase, one that keeps it whole is preferred to one that half collapses. Two cells' levels are lined up by the mean electrostatic potential at their O atoms. There is no vibrational, surface or interface energy.", "known_errors": ["The checks against measurements give mean differences, for r²SCAN+rVV10 unless another method is named. Our marks were set beforehand. A value's is in brackets, and changes between compositions or stresses have to be within 50% of their size, with 80% going the right way.", "The polar phase's lattice constants, against measured ones of HfO2 with Ce, Y or Zr and of ZrO2: 0.6% off on 16 values (mark 1%). This met our marks.", "The HSE06 gap, against a film of Hf0.5Zr0.5O2: 6% too high on 1 value (mark 10%). This met our marks.", "The tetragonal phase's energy over the monoclinic's at 0 K, against the heats of that change in hot HfO2 and ZrO2: 28% too high on 2 values (mark 30%); the change is 98% off. This missed our marks.", "Whether the dopants with which one lab found a high remanent polarisation (Y, La, Sr, Ba, Nd, Sm and Er) favour polar over monoclinic HfO2, at 6.25%, more than those with a low one (Al, Ga, In, Mg, Co and Ni): 42 of 42 pairs go the right way. This met our marks. The order within either group wasn't tested.", "Which way HfO2's phases move with more Y, Sr, Ba, Mg or Ce, against experiment: 5 of 6 go the right way. This met our marks. The wrong one is Mg's.", "Other dopants weren't checked, nor the effects of vacancies or strain.", "VASP's r²SCAN+rVV10 differs by 6% on 23 energies (of 36 meV per formula unit on average).", "In undoped crystals, on 33 energies (of 47 meV per formula unit on average), the differences from the RPA are 6% for r²SCAN+rVV10, 33% for r²SCAN, 13% for PBEsol, 35% for LDA and 50% for HSE06.", "A doped cell's stress-free phases are searched twice, the second time harder. So a lower form may remain.", "Another quasi-random arrangement of the dopants changed 84 energies between phases by 24% on average, and 28 meV per formula unit at most."], "energy_over_the_polar_phase_meV_per_formula_unit": {"monoclinic (P2₁/c)": {"r²SCAN+rVV10": -36.1, "r²SCAN": -51.6, "PBEsol": -53.6, "LDA": -41.2, "HSE06": -63.9, "methods_agree_on_the_sign": "yes"}, "antipolar orthorhombic (Pbca)": {"r²SCAN+rVV10": -10.7, "r²SCAN": -6.9, "PBEsol": -8.0, "LDA": -10.1, "HSE06": -4.4, "methods_agree_on_the_sign": "yes"}, "tetragonal (P4₂/nmc)": {"r²SCAN+rVV10": 15.3, "r²SCAN": 20.1, "PBEsol": 15.4, "LDA": -1.3, "HSE06": 20.9, "methods_agree_on_the_sign": "too close to tell"}}, "lowest_of_these": {"r²SCAN+rVV10": "monoclinic", "r²SCAN": "monoclinic", "PBEsol": "monoclinic", "LDA": "monoclinic", "HSE06": "monoclinic"}, "changes": {"from": "ZrO2, stress-free", "the monoclinic (P2₁/c) phase's energy over the polar phase's, in meV per formula unit": {"r²SCAN+rVV10": -1.9, "r²SCAN": -1.2, "PBEsol": -0.9, "LDA": -1.7, "HSE06": -1.2, "methods_agree_on_the_sign": "too close to tell"}, "the antipolar orthorhombic (Pbca) phase's energy over the polar phase's, in meV per formula unit": {"r²SCAN+rVV10": 3.1, "r²SCAN": 3.1, "PBEsol": 3.2, "LDA": 3.1, "HSE06": 3.0, "methods_agree_on_the_sign": "yes"}, "the tetragonal (P4₂/nmc) phase's energy over the polar phase's, in meV per formula unit": {"r²SCAN+rVV10": -11.5, "r²SCAN": -10.3, "PBEsol": -10.6, "LDA": -11.4, "HSE06": -10.8, "methods_agree_on_the_sign": "yes"}, "the polar phase's gap, in eV": {"r²SCAN+rVV10": -2.3, "r²SCAN": -2.25, "PBEsol": -3.13, "LDA": -3.53, "HSE06": -1.26, "methods_agree_on_the_sign": "yes"}, "the polar phase's last filled and first empty levels, in eV": {"HSE06": [0.73, -0.53]}}, "phases": {"polar orthorhombic (Pca2₁)": {"search": "PET-MAD relaxed 91 starts, of which 91 kept this phase, and r²SCAN+rVV10 refined 8.", "r²SCAN+rVV10": {"a_b_c_A": [5.262, 5.058, 5.092], "volume_per_cation_site_A3": 33.88, "by_element": {"Co": {"coordination": 5.4, "bond_A": 2.108, "bader_charge_e": 1.36}, "Zr": {"coordination": 6.7, "bond_A": 2.143, "bader_charge_e": 2.69}, "O": {"coordination": 3.4, "bond_A": 2.141, "bader_charge_e": -1.34}}, "mean_anion_shifts_from_fluorite_A": {"tetragonal_along_a": 0.347, "polar_along_c": 0.274, "antipolar_along_c": 0.27}, "moment_muB": 3.0, "rms_shift_from_the_pure_phase_A": 0.08}, "r²SCAN": {"a_b_c_A": [5.278, 5.07, 5.106]}, "PBEsol": {"a_b_c_A": [5.249, 5.047, 5.079]}, "LDA": {"a_b_c_A": [5.204, 5.012, 5.039]}, "gap_eV": {"r²SCAN+rVV10": 2.1, "r²SCAN": 2.15, "PBEsol": 0.74, "LDA": 0.37, "HSE06": 4.26}, "lowest_sites_found": [{"what": "anion vacancy", "bonded_sites": ["Co", "Zr", "Zr"], "nearest_dopant_A": 2.0}]}, "monoclinic (P2₁/c)": {"search": "PET-MAD relaxed 91 starts, of which 91 kept this phase, and r²SCAN+rVV10 refined 6.", "r²SCAN+rVV10": {"a_b_c_A": [5.296, 5.135, 5.217], "angles_deg": [90.0, 90.0, 99.3], "volume_per_cation_site_A3": 35.0, "by_element": {"Co": {"coordination": 5.7, "bond_A": 2.121, "bader_charge_e": 1.36}, "Zr": {"coordination": 6.7, "bond_A": 2.138, "bader_charge_e": 2.68}, "O": {"coordination": 3.4, "bond_A": 2.139, "bader_charge_e": -1.34}}, "moment_muB": 3.0}, "r²SCAN": {"a_b_c_A": [5.329, 5.157, 5.214], "angles_deg": [90.0, 90.0, 99.6]}, "PBEsol": {"a_b_c_A": [5.297, 5.132, 5.198], "angles_deg": [90.0, 90.0, 99.8]}, "LDA": {"a_b_c_A": [5.244, 5.09, 5.167], "angles_deg": [90.0, 90.0, 99.7]}, "gap_eV": {"r²SCAN+rVV10": 2.18, "r²SCAN": 2.23, "PBEsol": 0.91, "LDA": 0.54, "HSE06": 4.38}, "last_filled_and_first_empty_levels'_shifts_from_the_polar_phase_eV": {"HSE06": [0.01, 0.14]}, "lowest_sites_found": [{"what": "anion vacancy", "bonded_sites": ["Co", "Zr", "Zr"], "nearest_dopant_A": 2.1}]}, "antipolar orthorhombic (Pbca)": {"search": "PET-MAD relaxed 91 starts, of which 91 kept this phase, and r²SCAN+rVV10 refined 12.", "r²SCAN+rVV10": {"a_b_c_A": [5.253, 5.029, 5.093], "volume_per_cation_site_A3": 33.63, "by_element": {"Co": {"coordination": 5.9, "bond_A": 2.14, "bader_charge_e": 1.36}, "Zr": {"coordination": 6.8, "bond_A": 2.145, "bader_charge_e": 2.69}, "O": {"coordination": 3.4, "bond_A": 2.144, "bader_charge_e": -1.34}}, "moment_muB": 3.0}, "r²SCAN": {"a_b_c_A": [5.262, 5.042, 5.107]}, "PBEsol": {"a_b_c_A": [5.24, 5.018, 5.079]}, "LDA": {"a_b_c_A": [5.202, 4.982, 5.037]}, "gap_eV": {"r²SCAN+rVV10": 2.09, "r²SCAN": 2.16, "PBEsol": 0.85, "LDA": 0.48, "HSE06": 4.28}, "last_filled_and_first_empty_levels'_shifts_from_the_polar_phase_eV": {"HSE06": [-0.05, -0.03]}, "lowest_sites_found": [{"what": "anion vacancy", "bonded_sites": ["Co", "Zr", "Zr"], "nearest_dopant_A": 2.0}]}, "tetragonal (P4₂/nmc)": {"search": "PET-MAD relaxed 91 starts, of which 91 kept this phase, and r²SCAN+rVV10 refined 7.", "r²SCAN+rVV10": {"a_b_c_A": [5.186, 5.081, 5.081], "volume_per_cation_site_A3": 33.46, "by_element": {"Co": {"coordination": 4.4, "bond_A": 2.055, "bader_charge_e": 1.37}, "Zr": {"coordination": 6.7, "bond_A": 2.155, "bader_charge_e": 2.69}, "O": {"coordination": 3.4, "bond_A": 2.153, "bader_charge_e": -1.35}}, "moment_muB": 3.0, "rms_shift_from_the_pure_phase_A": 0.1, "share_of_Hf_and_Zr_with_eight_bonds_of_those_that_vacancies_allow": 1}, "r²SCAN": {"a_b_c_A": [5.212, 5.092, 5.092]}, "PBEsol": {"a_b_c_A": [5.165, 5.069, 5.069]}, "LDA": {"a_b_c_A": [5.098, 5.03, 5.03]}, "gap_eV": {"r²SCAN+rVV10": 2.36, "r²SCAN": 2.41, "PBEsol": 1.13, "LDA": 0.77, "HSE06": 4.55}, "last_filled_and_first_empty_levels'_shifts_from_the_polar_phase_eV": {"HSE06": [0.08, 0.37]}, "lowest_sites_found": [{"what": "anion vacancy", "bonded_sites": ["Co", "Zr", "Zr", "Zr"], "nearest_dopant_A": 2.1}]}, "non-polar orthorhombic (Pbcn)": {"search": "PET-MAD relaxed 155 starts, of which 77 kept this phase, and r²SCAN+rVV10 refined 6.", "not_found": "In r²SCAN+rVV10 it relaxed to a structure nearer to the polar phase. It ended 0.08 Å rms from the pure polar phase, with 0 atoms over 0.7 Å from its sites, and 5% of the way to the antipolar phase. That end lies at +0.0 meV per formula unit from the polar phase."}}, "r²SCAN+rVV10_structure_of_the_polar_phase": {"cell_A": [[10.523, 0.0, 0.0], [0.0, 10.115, 0.0], [0.0, 0.0, 10.185]], "fractional_positions": {"Co": "0.0304 0.0255 0.0156", "Zr": "0.0161 0.0085 0.4972; 0.9856 0.2392 0.2460; 0.9858 0.2388 0.7513; 0.0146 0.5119 0.0016; 0.0164 0.5042 0.4962; 0.9857 0.7441 0.2505; 0.9905 0.7346 0.7344; 0.2327 0.0094 0.2487; 0.2286 0.0083 0.7545; 0.2645 0.2411 0.9981; 0.2656 0.2397 0.4999; 0.2342 0.5093 0.2481; 0.2347 0.5061 0.7511; 0.2617 0.7470 0.9982; 0.2665 0.7428 0.4995; 0.5163 0.0102 0.9987; 0.5165 0.0093 0.4993; 0.4842 0.2411 0.2500; 0.4845 0.2394 0.7479; 0.5100 0.5052 0.0014; 0.5157 0.5079 0.5017; 0.4822 0.7417 0.2512; 0.4830 0.7424 0.7498; 0.7381 0.0111 0.2453; 0.7380 0.0103 0.7478; 0.7688 0.2389 0.9978; 0.7667 0.2409 0.4990; 0.7355 0.5041 0.2528; 0.7350 0.5075 0.7546; 0.7480 0.7378 0.0115; 0.7637 0.7417 0.5004", "O": "0.1375 0.1524 0.1308; 0.1165 0.1450 0.3770; 0.1337 0.1415 0.6256; 0.1218 0.1529 0.8754; 0.0650 0.4137 0.1798; 0.1844 0.4086 0.4285; 0.0678 0.4085 0.6781; 0.1843 0.4146 0.9333; 0.1324 0.6481 0.1239; 0.1164 0.6435 0.3747; 0.1349 0.6417 0.6226; 0.1107 0.6454 0.8726; 0.0672 0.9119 0.1875; 0.1850 0.9101 0.4307; 0.0656 0.9075 0.6760; 0.1647 0.9047 0.9264; 0.3856 0.1060 0.1239; 0.3666 0.1059 0.3748; 0.3842 0.1052 0.6248; 0.3669 0.1037 0.8751; 0.3184 0.3424 0.1797; 0.4346 0.3392 0.4322; 0.3173 0.3399 0.6804; 0.4333 0.3392 0.9274; 0.3820 0.6074 0.1259; 0.3656 0.6060 0.3759; 0.3846 0.6060 0.6260; 0.3616 0.6087 0.8761; 0.3181 0.8427 0.1777; 0.4338 0.8409 0.4295; 0.3152 0.8401 0.6816; 0.4316 0.8436 0.9288; 0.6346 0.1438 0.1237; 0.6176 0.1430 0.3734; 0.6341 0.1445 0.6238; 0.6164 0.1433 0.8743; 0.5662 0.4082 0.1811; 0.6832 0.4088 0.4308; 0.5684 0.4105 0.6830; 0.6850 0.4138 0.9334; 0.6290 0.6394 0.1308; 0.6150 0.6439 0.3782; 0.6363 0.6434 0.6295; 0.6089 0.6427 0.8799; 0.5721 0.9041 0.1730; 0.6847 0.9088 0.4267; 0.5686 0.9087 0.6783; 0.6939 0.9090 0.9282; 0.8851 0.1080 0.1220; 0.8675 0.1050 0.3730; 0.8847 0.1066 0.6222; 0.8654 0.1102 0.8706; 0.8174 0.3399 0.1787; 0.9326 0.3396 0.4270; 0.8160 0.3417 0.6785; 0.9294 0.3516 0.9230; 0.8800 0.6064 0.1254; 0.8648 0.6064 0.3761; 0.8852 0.6018 0.6250; 0.8658 0.6406 0.8780; 0.8209 0.8422 0.1727; 0.9337 0.8380 0.4324; 0.8218 0.8411 0.6824"}}, "run_times": ["one phase's search with PET-MAD, and its r²SCAN+rVV10 relaxations in our DFT code, 10 runs (95 atoms): 592 to 1,620 s each on 8 vCPUs (AMD EPYC).", "tighter r²SCAN+rVV10 relaxations of the phases in our DFT code, 4 runs (95 atoms): 136 to 248 s each on 8 vCPUs (Intel Xeon).", "r²SCAN+rVV10 single points in our DFT code, with a search for lower electronic states and Bader charges (95 atoms): 1,500 s on 16 vCPUs (Intel Xeon 6975P-C).", "the phases, bands and saddle relaxed again in r²SCAN, in our DFT code, with steps from PET-MAD (95 atoms): 5,353 s on 8 vCPUs (Intel Xeon).", "tighter r²SCAN relaxations of the phases in our DFT code (95 atoms): 396 s on 8 vCPUs (AMD EPYC).", "r²SCAN single points in our DFT code, with a search for lower electronic states (95 atoms): 1,301 s on 16 vCPUs (Intel Xeon 6975P-C).", "the phases, bands and saddle relaxed again in PBEsol, in our DFT code, with steps from PET-MAD (95 atoms): 5,277 s on 8 vCPUs (Intel Xeon).", "tighter PBEsol relaxations of the phases in our DFT code (95 atoms): 230 s on 8 vCPUs (AMD EPYC).", "PBEsol single points in our DFT code, with a search for lower electronic states (95 atoms): 808 s on 16 vCPUs (AMD EPYC 9755).", "the phases, bands and saddle relaxed again in LDA, in our DFT code, with steps from PET-MAD (95 atoms): 3,834 s on 8 vCPUs (Intel Xeon).", "tighter LDA relaxations of the phases in our DFT code (95 atoms): 217 s on 8 vCPUs (AMD EPYC).", "LDA single points in our DFT code, with a search for lower electronic states (95 atoms): 1,046 s on 16 vCPUs (Intel Xeon).", "HSE06 single points in our DFT code, with a search for lower electronic states (95 atoms): 176 s on one H100."]}